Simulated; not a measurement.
{"formula": "Mg2HfZr", "space_group": "P2_1/m", "property": "Bader charges", "method": {"name": "r²SCAN, with Bader's analysis of the density", "program": "our DFT code", "known_error": "In our tests on over 100 crystals, our DFT code's and VASP's mean charges of an element differed by 0.01 e in the median, and by about 0.3 e at most, in perchlorates, where our DFT code's match a calculation with all the electrons."}, "notes": ["A Bader charge is not an oxidation state: in a salt it's usually smaller, and in an alloy it also counts how the atoms share the space.", "Our own script averages the atoms' charges, and gives any maximum of the density on a bond between two like atoms of a non-metal or metalloid to those atoms.", "Electrons between the atoms, as in an electride, count as an atom's unless the density has a maximum there.", "The values leave out spin–orbit coupling."], "values": {"mean_charges_e": {"Mg": 0.51, "Hf": -1.02, "Zr": -0.01}, "mean_basin_volumes_Å3": {"Mg": 17.6, "Hf": 32.6, "Zr": 24.9}}, "structure": {"cell": {"a": 5.597, "b": 3.202, "c": 10.52, "beta": 100.6}, "sites": [["Mg", "2e", 0.1282, 0.25, 0.1254], ["Mg", "2e", 0.3732, 0.25, 0.8731], ["Hf", "2e", 0.5411, 0.25, 0.3836], ["Zr", "2e", 0.9536, 0.25, 0.6179]], "relaxed_in": "r²SCAN", "starting_structure": "a calculated one from the Alexandria database"}, "ground_state": {"method": "r²SCAN", "program": "our DFT code", "energy_above_hull_meV_per_atom": 57, "magnetic_order": "none"}, "notes_on_the_results": {"notes": ["The remaining notes are on the crystal's structure and ground state.", "Another structure of this formula, one from OQMD in space group P4mm, lies 53 meV per atom below the crystal."]}, "run_times": {"this_property": ["Our DFT code, r²SCAN single point with Bader charges (8 atoms, 504 k-points): 13 s on 16 vCPUs (AMD EPYC)."]}}